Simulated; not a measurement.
{"material": "amorphous Si₀.₈Ti₀.₂O₁.₇₁N₀.₁₉ on GaSb", "family": "amorphous insulators on silicon, germanium and other cubic channels", "design": {"channel": "GaSb", "host": "Si", "guest": "Ti", "share": 0.2, "nitrogen": 0.1}, "what": "one periodic stack of amorphous Si₀.₈Ti₀.₂O₁.₇₁N₀.₁₉ and GaSb(001), with two interfaces", "formula": "Ga48Ti12N12O114Sb40Si48", "method": "A stack is periodic, with two abrupt interfaces on GaSb(001), and has no native oxide, interlayer, hydrogen or fixed charge. Both of the channel's faces end in Ga. The insulator has just enough extra anions to take the electrons of the faces' cut bonds. The insulator was melted and quenched between the faces by the learned potential PET-MAD, with every mass set to 25 u, under restraints that keep the channel whole, its back bonds free of anions, the anions apart and the film unpolarised. Then r²SCAN relaxed it for up to about eight steps at one k-point, with the channel's inner planes held, and lined up the two sides by the potentials at their atoms. The insulator's edges are medians over 6 cells of the glass alone, which PET-MAD quenched and r²SCAN relaxed. They are from PBE0 with 1/ε∞ of exact exchange, in one snapshot of PET-MAD's zero-point and 300 K vibrations. The channel's edges are HSE06's at r²SCAN's lattice, with the valence edge raised as spin–orbit coupling raises r²SCAN's. The code is our DFT code, but for the channel's lattice and spin–orbit shift and the glass's ε∞, which are VASP's.", "check_against_measurements": {"summary": "This method failed its check, against internal photoemission from one group on 12 channels and photoemission from seven groups on silicon. Between channels, a change in the insulator's conduction edge over the channel's valence edge was 0.68 eV off (root mean square), where 0.5 was allowed and predicting no change gives 0.70. A change of insulator was 0.69 eV off for electrons, against 0.64, and 0.87 for holes, against 0.92. Without silica, both were about twice as far off as predicting no change. Against internal photoemission, the conduction edges of insulators other than silica lay 0.5 eV too low on silicon, on average, and 0.5 eV too high on germanium. Barriers for holes were 0.7 eV too high on average, and Al₂O₃'s and HfO₂'s on silicon 0.9 to 2.3 eV too high. Nine of the alloy channels weren't compared, SiGe among them. The channel's gap, which the barrier for electrons subtracts, is unchecked, as are the density, the permittivity and the bonds.", "properties": {}}, "caveats": ["The potential feels no long-range field, and it sets where the ions near the interface end up, and so the interface's dipole. Melting eight pairs again in r²SCAN moved their mean barriers by up to 0.7 eV, and the standard errors leave that out.", "A stack has a gap if r²SCAN gives it over 0.3 eV at its one k-point. The others are averaged in, and the mean is unsound if they are the majority.", "By our own rule, a cell is partly crystallised if its cations' strongest Bragg peak is over half a perfect crystal's. Glassy ones have 0.15 to 0.4 of it, and some lie between.", "The hybrid's gaps of these glasses can miss those of real films by about 2 eV either way. Silica's is 9.9 eV against a measured 8.9 (Afanas'ev and Stesmans, 2000)."], "this_stack": {"electron_barrier_ev": 2.535, "hole_barrier_ev": 3.83, "r2scan_gap_at_one_k_point_ev": 0.063}, "mean_of_all_stacks": {"electron_barrier_ev": 2.728, "hole_barrier_ev": 3.629, "percent_with_a_gap": 70.0}, "partly_crystallised": false, "strongest_bragg_peak_of_the_cations": 0.176, "mean_atom_of_the_channel_faces": {"bonds_to_insulator_anions": 1.875, "bonds_to_insulator_cations": 0.188, "bonds_along_the_face": 0.125, "share_with_under_four_bonds": 0.062}, "largest_force_left_ev_angstrom": 0.032, "quench_ps": 13.8, "structure_from_learned_potential": {"lattice_angstrom": [[12.272, 0.0, 0.0], [0.0, 12.272, 0.0], [0.0, 0.0, 34.432]], "sites_fractional": [["Ga", 0.0003, 0.9957, 0.4407], ["Ga", 0.2422, 0.2421, 0.4327], ["Ga", 0.0248, 0.5336, 0.4487], ["Ga", 0.2211, 0.7162, 0.4483], ["Ga", 0.5345, 0.0657, 0.4667], ["Ga", 0.7292, 0.2301, 0.4385], ["Ga", 0.5014, 0.5057, 0.439], ["Ga", 0.7226, 0.7449, 0.4439], ["Sb", 0.1112, 0.3815, 0.3995], ["Sb", 0.3961, 0.1237, 0.4032], ["Sb", 0.1358, 0.8717, 0.4013], ["Sb", 0.3634, 0.6242, 0.4006], ["Sb", 0.624, 0.3755, 0.3962], ["Sb", 0.871, 0.118, 0.3979], ["Sb", 0.6113, 0.896, 0.4082], ["Sb", 0.8731, 0.6305, 0.404], ["Ga", 0.9943, 0.2488, 0.3558], ["Ga", 0.259, 0.0019, 0.3585], ["Ga", 0.0015, 0.7532, 0.3579], ["Ga", 0.2461, 0.4964, 0.3556], ["Ga", 0.5004, 0.2501, 0.3547], ["Ga", 0.7438, 0.9911, 0.3569], ["Ga", 0.5003, 0.7565, 0.3597], ["Ga", 0.7545, 0.5035, 0.3566], ["Sb", 0.125, 0.125, 0.3119], ["Sb", 0.375, 0.375, 0.3119], ["Sb", 0.125, 0.625, 0.3119], ["Sb", 0.375, 0.875, 0.3119], ["Sb", 0.625, 0.125, 0.3119], ["Sb", 0.875, 0.375, 0.3119], ["Sb", 0.625, 0.625, 0.3119], ["Sb", 0.875, 0.875, 0.3119], ["Ga", 0.0, 0.0, 0.2673], ["Ga", 0.25, 0.25, 0.2673], ["Ga", 0.0, 0.5, 0.2673], ["Ga", 0.25, 0.75, 0.2673], ["Ga", 0.5, 0.0, 0.2673], ["Ga", 0.75, 0.25, 0.2673], ["Ga", 0.5, 0.5, 0.2673], ["Ga", 0.75, 0.75, 0.2673], ["Sb", 0.125, 0.375, 0.2228], ["Sb", 0.375, 0.125, 0.2228], ["Sb", 0.125, 0.875, 0.2228], ["Sb", 0.375, 0.625, 0.2228], ["Sb", 0.625, 0.375, 0.2228], ["Sb", 0.875, 0.125, 0.2228], ["Sb", 0.625, 0.875, 0.2228], ["Sb", 0.875, 0.625, 0.2228], ["Ga", 0.0, 0.25, 0.1782], ["Ga", 0.25, 0.0, 0.1782], ["Ga", 0.0, 0.75, 0.1782], ["Ga", 0.25, 0.5, 0.1782], ["Ga", 0.5, 0.25, 0.1782], ["Ga", 0.75, 0.0, 0.1782], ["Ga", 0.5, 0.75, 0.1782], ["Ga", 0.75, 0.5, 0.1782], ["Sb", 0.125, 0.125, 0.1337], ["Sb", 0.375, 0.375, 0.1337], ["Sb", 0.125, 0.625, 0.1337], ["Sb", 0.375, 0.875, 0.1337], ["Sb", 0.625, 0.125, 0.1337], ["Sb", 0.875, 0.375, 0.1337], ["Sb", 0.625, 0.625, 0.1337], ["Sb", 0.875, 0.875, 0.1337], ["Ga", 0.0039, 0.9976, 0.0871], ["Ga", 0.2528, 0.2441, 0.0895], ["Ga", 0.994, 0.506, 0.0924], ["Ga", 0.2508, 0.7561, 0.0839], ["Ga", 0.4996, 0.9977, 0.0867], ["Ga", 0.7522, 0.2455, 0.0878], ["Ga", 0.4914, 0.5057, 0.0898], ["Ga", 0.7558, 0.7499, 0.0891], ["Sb", 0.1295, 0.3887, 0.0543], ["Sb", 0.357, 0.1093, 0.0425], ["Sb", 0.1198, 0.8745, 0.0363], ["Sb", 0.3893, 0.6354, 0.0391], ["Sb", 0.6117, 0.3715, 0.0495], ["Sb", 0.8853, 0.1285, 0.0434], ["Sb", 0.6406, 0.8781, 0.0443], ["Sb", 0.8779, 0.6212, 0.045], ["Ga", 0.0052, 0.2849, 0.0056], ["Ga", 0.176, 0.0542, 0.9883], ["Ga", 0.9953, 0.7306, 0.991], ["Ga", 0.2713, 0.4806, 0.0055], ["Ga", 0.4739, 0.2563, 0.0064], ["Ga", 0.8112, 0.9516, 0.0007], ["Ga", 0.5876, 0.7073, 0.0004], ["Ga", 0.697, 0.5418, 0.0122], ["O", 0.9466, 0.382, 0.5722], ["O", 0.3105, 0.7871, 0.4825], ["Ti", 0.2474, 0.3124, 0.9526], ["Ti", 0.9777, 0.9842, 0.8184], ["Ti", 0.664, 0.6178, 0.6675], ["Si", 0.2409, 0.1618, 0.7484], ["Si", 0.7162, 0.513, 0.8868], ["O", 0.8136, 0.7556, 0.73], ["O", 0.2154, 0.4026, 0.8617], ["Si", 0.8193, 0.3912, 0.4932], ["O", 0.6822, 0.1461, 0.8243], ["O", 0.5421, 0.2717, 0.5438], ["O", 0.9437, 0.4458, 0.5014], ["O", 0.0526, 0.5724, 0.5494], ["Ti", 0.8182, 0.8696, 0.6248], ["O", 0.3741, 0.7129, 0.7745], ["O", 0.3829, 0.0438, 0.9314], ["O", 0.7732, 0.7251, 0.6554], ["O", 0.5042, 0.8371, 0.8141], ["O", 0.3141, 0.256, 0.6587], ["Si", 0.8926, 0.8333, 0.8851], ["O", 0.0607, 0.6381, 0.9542], ["Si", 0.9399, 0.0033, 0.6892], ["Si", 0.238, 0.3097, 0.5183], ["Si", 0.8905, 0.8448, 0.5039], ["O", 0.028, 0.3268, 0.838], ["O", 0.3658, 0.8144, 0.6684], ["O", 0.6062, 0.452, 0.8719], ["Si", 0.275, 0.5205, 0.8641], ["O", 0.0366, 0.2231, 0.6087], ["O", 0.9232, 0.1715, 0.5468], ["O", 0.1739, 0.1152, 0.452], ["O", 0.7368, 0.7968, 0.5867], ["O", 0.2088, 0.8172, 0.7227], ["Si", 0.4368, 0.3019, 0.5699], ["Si", 0.3293, 0.1525, 0.6302], ["O", 0.6281, 0.1545, 0.7044], ["O", 0.3129, 0.9149, 0.7974], ["O", 0.0034, 0.0465, 0.7304], ["Si", 0.1693, 0.0817, 0.4969], ["O", 0.7262, 0.4518, 0.9733], ["O", 0.9078, 0.4265, 0.7748], ["Si", 0.4088, 0.8385, 0.7818], ["Si", 0.0328, 0.7858, 0.6614], ["Si", 0.0788, 0.0996, 0.6171], ["N", 0.1204, 0.0395, 0.9365], ["Si", 0.3845, 0.5903, 0.7902], ["Ti", 0.4966, 0.8362, 0.6923], ["O", 0.8022, 0.427, 0.9059], ["O", 0.6111, 0.7663, 0.8757], ["N", 0.1236, 0.213, 0.9766], ["O", 0.1305, 0.3777, 0.5316], ["Si", 0.804, 0.1388, 0.9342], ["O", 0.5539, 0.3177, 0.6639], ["O", 0.6255, 0.9718, 0.8526], ["O", 0.4649, 0.3955, 0.6014], ["N", 0.1135, 0.6331, 0.4758], ["Si", 0.7912, 0.2077, 0.8065], ["O", 0.2472, 0.4253, 0.6976], ["O", 0.6169, 0.6466, 0.4616], ["Si", 0.6305, 0.287, 0.7011], ["Si", 0.257, 0.7554, 0.685], ["N", 0.2055, 0.4594, 0.9562], ["O", 0.7484, 0.3215, 0.5249], ["O", 0.314, 0.0455, 0.86], ["N", 0.8642, 0.9306, 0.8505], ["N", 0.093, 0.0026, 0.8558], ["N", 0.387, 0.4996, 0.752], ["O", 0.0354, 0.0566, 0.4996], ["O", 0.7464, 0.345, 0.6936], ["Si", 0.341, 0.5168, 0.7052], ["O", 0.7751, 0.0354, 0.9597], ["Si", 0.3411, 0.9652, 0.8959], ["O", 0.3506, 0.2523, 0.9199], ["Si", 0.7355, 0.1211, 0.5976], ["Ti", 0.4454, 0.3548, 0.7653], ["N", 0.8893, 0.1046, 0.7965], ["O", 0.7223, 0.8123, 0.8], ["O", 0.6026, 0.7729, 0.9531], ["O", 0.5552, 0.8287, 0.5348], ["O", 0.7499, 0.5003, 0.4851], ["O", 0.6283, 0.118, 0.625], ["O", 0.4954, 0.5715, 0.8163], ["Ti", 0.2189, 0.0162, 0.8206], ["O", 0.4637, 0.8778, 0.741], ["N", 0.7815, 0.2381, 0.7592], ["O", 0.2728, 0.3291, 0.4743], ["O", 0.744, 0.1198, 0.893], ["O", 0.168, 0.7649, 0.5383], ["O", 0.4697, 0.3637, 0.8183], ["Si", 0.0968, 0.3633, 0.8757], ["Si", 0.4968, 0.468, 0.8467], ["O", 0.052, 0.0274, 0.5778], ["O", 0.158, 0.7572, 0.6528], ["O", 0.2073, 0.5956, 0.895], ["Si", 0.4467, 0.1612, 0.9245], ["O", 0.6968, 0.1283, 0.5529], ["O", 0.2827, 0.5715, 0.8206], ["O", 0.2863, 0.6327, 0.6971], ["O", 0.7791, 0.567, 0.6986], ["O", 0.3993, 0.4935, 0.8777], ["O", 0.1188, 0.2552, 0.9032], ["O", 0.8419, 0.3173, 0.4564], ["Ti", 0.8506, 0.3479, 0.7333], ["O", 0.9635, 0.7477, 0.5214], ["O", 0.8944, 0.8926, 0.7783], ["O", 0.5714, 0.3399, 0.7395], ["O", 0.6944, 0.6106, 0.9176], ["Ti", 0.7563, 0.9557, 0.8065], ["O", 0.76, 0.5757, 0.8482], ["O", 0.8025, 0.0076, 0.6044], ["Si", 0.9012, 0.1477, 0.7457], ["Si", 0.0648, 0.1646, 0.933], ["O", 0.9644, 0.2546, 0.7277], ["Si", 0.9261, 0.3957, 0.8198], ["O", 0.8151, 0.226, 0.6072], ["Si", 0.2634, 0.8453, 0.5206], ["Si", 0.2696, 0.2967, 0.7004], ["O", 0.8237, 0.3142, 0.8322], ["O", 0.1659, 0.2258, 0.7155], ["O", 0.6131, 0.5144, 0.6359], ["Si", 0.6341, 0.5559, 0.4963], ["O", 0.9723, 0.6823, 0.6826], ["O", 0.1044, 0.9359, 0.7863], ["N", 0.6383, 0.1739, 0.4781], ["O", 0.2071, 0.1797, 0.5253], ["O", 0.4333, 0.4932, 0.6723], ["Ti", 0.1331, 0.9404, 0.7355], ["N", 0.5876, 0.9421, 0.6692], ["O", 0.3437, 0.3383, 0.9942], ["Si", 0.639, 0.1014, 0.8668], ["O", 0.2092, 0.0969, 0.6245], ["O", 0.7889, 0.8104, 0.9135], ["O", 0.4431, 0.888, 0.8857], ["O", 0.6976, 0.9888, 0.7551], ["O", 0.6481, 0.611, 0.5388], ["Si", 0.5425, 0.8631, 0.8571], ["O", 0.234, 0.8889, 0.904], ["O", 0.9217, 0.7141, 0.8665], ["Si", 0.8797, 0.6212, 0.8374], ["O", 0.2084, 0.1461, 0.7935], ["O", 0.8998, 0.8427, 0.986], ["O", 0.9297, 0.3708, 0.971], ["O", 0.0039, 0.0561, 0.6521], ["O", 0.9599, 0.8233, 0.6241], ["O", 0.0057, 0.864, 0.9084], ["O", 0.7666, 0.7913, 0.4995], ["Ti", 0.6755, 0.7558, 0.543], ["Si", 0.4746, 0.9285, 0.5473], ["Si", 0.9279, 0.2547, 0.5844], ["O", 0.4777, 0.0173, 0.5128], ["Si", 0.078, 0.6789, 0.5211], ["O", 0.3372, 0.3497, 0.5449], ["O", 0.8855, 0.6708, 0.7938], ["O", 0.2174, 0.9657, 0.5088], ["Si", 0.8453, 0.6815, 0.6937], ["Si", 0.831, 0.7772, 0.7753], ["O", 0.5191, 0.1926, 0.9616], ["Ti", 0.6938, 0.0243, 0.7052], ["O", 0.5159, 0.9669, 0.59], ["Si", 0.1239, 0.5462, 0.929], ["O", 0.952, 0.5131, 0.8395], ["O", 0.4176, 0.0673, 0.6477], ["Si", 0.97, 0.0491, 0.5416], ["O", 0.7611, 0.2534, 0.9512], ["O", 0.2422, 0.0382, 0.7301], ["Si", 0.8104, 0.3771, 0.9506], ["O", 0.0486, 0.4577, 0.9045], ["O", 0.8884, 0.9474, 0.5342], ["O", 0.5651, 0.7002, 0.6911], ["O", 0.9349, 0.1582, 0.9265], ["Si", 0.6753, 0.7412, 0.916], ["N", 0.3481, 0.2536, 0.741], ["O", 0.828, 0.9283, 0.6759], ["O", 0.5281, 0.1458, 0.8862], ["O", 0.9181, 0.8837, 0.4611], ["Si", 0.5356, 0.023, 0.6325], ["Si", 0.5135, 0.4273, 0.6431], ["O", 0.8395, 0.0942, 0.7054], ["Si", 0.6534, 0.2244, 0.5241], ["O", 0.0259, 0.8881, 0.6927], ["Si", 0.0227, 0.4458, 0.5406], ["Si", 0.1102, 0.9443, 0.9006], ["O", 0.386, 0.1938, 0.5905], ["O", 0.3555, 0.8721, 0.5529], ["O", 0.5293, 0.4786, 0.4904]]}, "structure_after_r2scan": {"lattice_angstrom": [[12.272, 0.0, 0.0], [0.0, 12.272, 0.0], [0.0, 0.0, 34.432]], "sites_fractional": [["Ga", 0.9966, 0.9929, 0.4397], ["Ga", 0.2367, 0.2425, 0.4322], ["Ga", 0.0228, 0.5306, 0.4484], ["Ga", 0.2218, 0.7118, 0.4482], ["Ga", 0.5156, 0.0856, 0.4687], ["Ga", 0.7209, 0.2366, 0.439], ["Ga", 0.5058, 0.5117, 0.4376], ["Ga", 0.7202, 0.7429, 0.442], ["Sb", 0.1075, 0.3808, 0.3991], ["Sb", 0.3925, 0.1272, 0.4031], ["Sb", 0.1346, 0.8704, 0.4017], ["Sb", 0.3624, 0.6235, 0.3998], ["Sb", 0.6208, 0.3779, 0.3945], ["Sb", 0.8648, 0.1191, 0.3998], ["Sb", 0.6069, 0.8951, 0.4082], ["Sb", 0.8726, 0.6296, 0.4042], ["Ga", 0.9904, 0.2459, 0.3563], ["Ga", 0.2571, 0.0, 0.3586], ["Ga", 0.0007, 0.753, 0.3579], ["Ga", 0.2448, 0.4945, 0.3555], ["Ga", 0.4995, 0.2498, 0.354], ["Ga", 0.7416, 0.9889, 0.3574], ["Ga", 0.5011, 0.7566, 0.3595], ["Ga", 0.7556, 0.5039, 0.3563], ["Sb", 0.125, 0.125, 0.3119], ["Sb", 0.375, 0.375, 0.3119], ["Sb", 0.125, 0.625, 0.3119], ["Sb", 0.375, 0.875, 0.3119], ["Sb", 0.625, 0.125, 0.3119], ["Sb", 0.875, 0.375, 0.3119], ["Sb", 0.625, 0.625, 0.3119], ["Sb", 0.875, 0.875, 0.3119], ["Ga", 0.0, 0.0, 0.2673], ["Ga", 0.25, 0.25, 0.2673], ["Ga", 0.0, 0.5, 0.2673], ["Ga", 0.25, 0.75, 0.2673], ["Ga", 0.5, 0.0, 0.2673], ["Ga", 0.75, 0.25, 0.2673], ["Ga", 0.5, 0.5, 0.2673], ["Ga", 0.75, 0.75, 0.2673], ["Sb", 0.125, 0.375, 0.2228], ["Sb", 0.375, 0.125, 0.2228], ["Sb", 0.125, 0.875, 0.2228], ["Sb", 0.375, 0.625, 0.2228], ["Sb", 0.625, 0.375, 0.2228], ["Sb", 0.875, 0.125, 0.2228], ["Sb", 0.625, 0.875, 0.2228], ["Sb", 0.875, 0.625, 0.2228], ["Ga", 0.0, 0.25, 0.1782], ["Ga", 0.25, 0.0, 0.1782], ["Ga", 0.0, 0.75, 0.1782], ["Ga", 0.25, 0.5, 0.1782], ["Ga", 0.5, 0.25, 0.1782], ["Ga", 0.75, 0.0, 0.1782], ["Ga", 0.5, 0.75, 0.1782], ["Ga", 0.75, 0.5, 0.1782], ["Sb", 0.125, 0.125, 0.1337], ["Sb", 0.375, 0.375, 0.1337], ["Sb", 0.125, 0.625, 0.1337], ["Sb", 0.375, 0.875, 0.1337], ["Sb", 0.625, 0.125, 0.1337], ["Sb", 0.875, 0.375, 0.1337], ["Sb", 0.625, 0.625, 0.1337], ["Sb", 0.875, 0.875, 0.1337], ["Ga", 0.0052, 0.9963, 0.0873], ["Ga", 0.2546, 0.2424, 0.0897], ["Ga", 0.9944, 0.5058, 0.0923], ["Ga", 0.2539, 0.7531, 0.0844], ["Ga", 0.5013, 0.9954, 0.0869], ["Ga", 0.7531, 0.2451, 0.088], ["Ga", 0.4916, 0.5054, 0.09], ["Ga", 0.7563, 0.7507, 0.089], ["Sb", 0.1319, 0.3884, 0.0545], ["Sb", 0.3583, 0.1064, 0.042], ["Sb", 0.1244, 0.8752, 0.0354], ["Sb", 0.3934, 0.6337, 0.0371], ["Sb", 0.6105, 0.3687, 0.0496], ["Sb", 0.8897, 0.1306, 0.0425], ["Sb", 0.6464, 0.8829, 0.0432], ["Sb", 0.8817, 0.625, 0.0443], ["Ga", 0.0128, 0.2866, 0.0045], ["Ga", 0.1803, 0.0557, 0.988], ["Ga", 0.0019, 0.7309, 0.9902], ["Ga", 0.2728, 0.478, 0.0056], ["Ga", 0.4763, 0.2534, 0.0061], ["Ga", 0.8186, 0.955, 0.9996], ["Ga", 0.5899, 0.7106, 0.0015], ["Ga", 0.7018, 0.5372, 0.0133], ["O", 0.9441, 0.3791, 0.571], ["O", 0.312, 0.7824, 0.4821], ["Ti", 0.2535, 0.3108, 0.9523], ["Ti", 0.9841, 0.9807, 0.8183], ["Ti", 0.6598, 0.6203, 0.6665], ["Si", 0.2468, 0.16, 0.7491], ["Si", 0.721, 0.5094, 0.8869], ["O", 0.8125, 0.7609, 0.729], ["O", 0.222, 0.4053, 0.8605], ["Si", 0.8133, 0.3993, 0.4942], ["O", 0.6874, 0.1409, 0.8237], ["O", 0.5404, 0.2781, 0.546], ["O", 0.9421, 0.4448, 0.5005], ["O", 0.0526, 0.569, 0.5487], ["Ti", 0.8163, 0.8686, 0.6232], ["O", 0.3856, 0.7116, 0.7733], ["O", 0.3899, 0.0427, 0.9319], ["O", 0.7689, 0.7291, 0.6543], ["O", 0.5098, 0.8365, 0.8157], ["O", 0.3053, 0.2564, 0.6591], ["Si", 0.9018, 0.8288, 0.8841], ["O", 0.0658, 0.6377, 0.9536], ["Si", 0.9393, 0.0014, 0.6874], ["Si", 0.2354, 0.3051, 0.5179], ["Si", 0.8891, 0.8396, 0.5026], ["O", 0.0357, 0.3255, 0.8378], ["O", 0.363, 0.8151, 0.6692], ["O", 0.6129, 0.4477, 0.8706], ["Si", 0.282, 0.5228, 0.8645], ["O", 0.0364, 0.2209, 0.6067], ["O", 0.9198, 0.1673, 0.5459], ["O", 0.1719, 0.1134, 0.4511], ["O", 0.7308, 0.7989, 0.5853], ["O", 0.2061, 0.8153, 0.7228], ["Si", 0.4321, 0.3034, 0.5711], ["Si", 0.3263, 0.1529, 0.6311], ["O", 0.6286, 0.1554, 0.7047], ["O", 0.3172, 0.9096, 0.797], ["O", 0.0017, 0.0425, 0.7293], ["Si", 0.1669, 0.0778, 0.4958], ["O", 0.7346, 0.4488, 0.9742], ["O", 0.9147, 0.4193, 0.7739], ["Si", 0.4172, 0.8371, 0.7824], ["Si", 0.031, 0.7846, 0.6599], ["Si", 0.0783, 0.0976, 0.6157], ["N", 0.1253, 0.0385, 0.936], ["Si", 0.3909, 0.5901, 0.7904], ["Ti", 0.4942, 0.8377, 0.6928], ["O", 0.8064, 0.4231, 0.9058], ["O", 0.6198, 0.7645, 0.8765], ["N", 0.1291, 0.2121, 0.9759], ["O", 0.1267, 0.3728, 0.5298], ["Si", 0.8132, 0.1384, 0.9329], ["O", 0.554, 0.3182, 0.6635], ["O", 0.6324, 0.9699, 0.8539], ["O", 0.4557, 0.3978, 0.6027], ["N", 0.1128, 0.6291, 0.475], ["Si", 0.7965, 0.2037, 0.8064], ["O", 0.2439, 0.4251, 0.6991], ["O", 0.6141, 0.6404, 0.4582], ["Si", 0.6308, 0.2882, 0.7009], ["Si", 0.2545, 0.7539, 0.6852], ["N", 0.2086, 0.4572, 0.9559], ["O", 0.7474, 0.3227, 0.5251], ["O", 0.322, 0.0408, 0.8604], ["N", 0.8705, 0.9302, 0.8508], ["N", 0.1007, 0.9957, 0.8552], ["N", 0.3877, 0.4983, 0.7526], ["O", 0.033, 0.0534, 0.4987], ["O", 0.7474, 0.345, 0.6935], ["Si", 0.3386, 0.5159, 0.7063], ["O", 0.787, 0.0302, 0.9561], ["Si", 0.3483, 0.9625, 0.897], ["O", 0.3551, 0.25, 0.9191], ["Si", 0.7329, 0.1208, 0.5971], ["Ti", 0.4472, 0.3544, 0.7656], ["N", 0.8917, 0.0989, 0.7956], ["O", 0.7261, 0.8132, 0.7999], ["O", 0.6167, 0.7722, 0.9542], ["O", 0.5584, 0.857, 0.5302], ["O", 0.7486, 0.5135, 0.4933], ["O", 0.6272, 0.1185, 0.6253], ["O", 0.5028, 0.5679, 0.8156], ["Ti", 0.2278, 0.0124, 0.8208], ["O", 0.4709, 0.8813, 0.742], ["N", 0.7852, 0.2337, 0.7592], ["O", 0.2725, 0.3246, 0.4742], ["O", 0.7499, 0.125, 0.892], ["O", 0.1674, 0.7615, 0.5371], ["O", 0.4714, 0.3611, 0.8184], ["Si", 0.1045, 0.3646, 0.8753], ["Si", 0.5021, 0.4655, 0.8464], ["O", 0.0512, 0.0246, 0.5765], ["O", 0.1566, 0.7542, 0.6524], ["O", 0.215, 0.5966, 0.8956], ["Si", 0.4522, 0.1605, 0.9242], ["O", 0.6914, 0.1305, 0.5527], ["O", 0.2902, 0.5773, 0.8215], ["O", 0.2845, 0.6315, 0.6972], ["O", 0.7736, 0.5722, 0.6977], ["O", 0.4063, 0.4938, 0.8777], ["O", 0.1272, 0.2575, 0.9031], ["O", 0.8261, 0.3355, 0.4545], ["Ti", 0.8539, 0.3428, 0.7328], ["O", 0.9621, 0.7428, 0.5201], ["O", 0.9018, 0.8868, 0.7792], ["O", 0.5726, 0.3426, 0.7391], ["O", 0.6949, 0.6043, 0.9182], ["Ti", 0.7617, 0.9557, 0.8071], ["O", 0.7659, 0.5761, 0.8493], ["O", 0.7999, 0.0073, 0.6029], ["Si", 0.9024, 0.1418, 0.7447], ["Si", 0.072, 0.1648, 0.9321], ["O", 0.9641, 0.2483, 0.7253], ["Si", 0.9329, 0.3916, 0.8191], ["O", 0.8138, 0.225, 0.6066], ["Si", 0.2627, 0.8421, 0.5196], ["Si", 0.2673, 0.2968, 0.7016], ["O", 0.8311, 0.3098, 0.8318], ["O", 0.1659, 0.2263, 0.7187], ["O", 0.6084, 0.5157, 0.6354], ["Si", 0.6258, 0.5612, 0.4971], ["O", 0.9677, 0.683, 0.6812], ["O", 0.1094, 0.9397, 0.7854], ["N", 0.629, 0.1829, 0.4787], ["O", 0.2049, 0.1749, 0.5246], ["O", 0.4311, 0.4911, 0.6737], ["Ti", 0.1338, 0.9409, 0.7346], ["N", 0.5855, 0.9422, 0.6688], ["O", 0.3475, 0.337, 0.9937], ["Si", 0.6444, 0.1006, 0.8669], ["O", 0.2083, 0.0942, 0.6237], ["O", 0.802, 0.7969, 0.913], ["O", 0.4507, 0.8846, 0.8876], ["O", 0.7043, 0.9876, 0.7548], ["O", 0.6212, 0.6289, 0.5373], ["Si", 0.5498, 0.8612, 0.8587], ["O", 0.2409, 0.8867, 0.9049], ["O", 0.9331, 0.7157, 0.8614], ["Si", 0.8838, 0.6188, 0.8356], ["O", 0.2191, 0.143, 0.7944], ["O", 0.907, 0.8442, 0.9867], ["O", 0.9387, 0.3713, 0.9694], ["O", 0.0025, 0.0561, 0.6507], ["O", 0.9584, 0.8216, 0.6224], ["O", 0.0139, 0.8589, 0.9078], ["O", 0.7645, 0.7871, 0.4979], ["Ti", 0.6674, 0.7687, 0.5408], ["Si", 0.4673, 0.942, 0.5469], ["Si", 0.926, 0.2518, 0.5832], ["O", 0.4583, 0.0379, 0.5148], ["Si", 0.0773, 0.6753, 0.5202], ["O", 0.3323, 0.3469, 0.5452], ["O", 0.8804, 0.6628, 0.791], ["O", 0.2143, 0.9603, 0.5062], ["Si", 0.8407, 0.6858, 0.6926], ["Si", 0.8325, 0.7751, 0.7748], ["O", 0.5252, 0.194, 0.9609], ["Ti", 0.6937, 0.0244, 0.7053], ["O", 0.5072, 0.973, 0.5905], ["Si", 0.1299, 0.5456, 0.9288], ["O", 0.9562, 0.5107, 0.8376], ["O", 0.4161, 0.0711, 0.6496], ["Si", 0.9678, 0.0451, 0.5407], ["O", 0.771, 0.2502, 0.9523], ["O", 0.2438, 0.0379, 0.7292], ["Si", 0.8176, 0.3748, 0.9507], ["O", 0.0546, 0.4602, 0.9029], ["O", 0.8869, 0.9427, 0.5329], ["O", 0.5622, 0.7017, 0.6906], ["O", 0.9428, 0.1596, 0.9236], ["Si", 0.6843, 0.7359, 0.9165], ["N", 0.3521, 0.2528, 0.7402], ["O", 0.8281, 0.9269, 0.6741], ["O", 0.533, 0.1445, 0.8857], ["O", 0.9175, 0.8785, 0.4598], ["Si", 0.5326, 0.0256, 0.6331], ["Si", 0.51, 0.4279, 0.6436], ["O", 0.839, 0.0921, 0.7041], ["Si", 0.6492, 0.2294, 0.525], ["O", 0.0265, 0.8877, 0.6908], ["Si", 0.021, 0.4431, 0.5397], ["Si", 0.1171, 0.9415, 0.9008], ["O", 0.3843, 0.1943, 0.5916], ["O", 0.3545, 0.8729, 0.5515], ["O", 0.5284, 0.4766, 0.489]]}, "definitions": "The barrier for holes is the channel's valence edge less the insulator's, and that for electrons is the insulator's conduction edge less the channel's. By our own rule, the glass's valence edge passes over one filled level for every 20 anions, which in oxides usually puts it 0.2 to 0.7 eV under the highest, and with nitrogen can put it further. Its conduction edge passes over up to as many empty levels that are spread over fewer than ten atoms.", "run_times": ["r²SCAN and HSE06 on the channel's crystal in our DFT code (8 atoms): 64 s on 16 vCPUs (AMD EPYC).", "melt, quench and vibrations of the glass with PET-MAD, 6 runs (116 atoms): 2,561 to 2,648 s each on 4 vCPUs (AMD EPYC).", "r²SCAN relaxation of the glass in our DFT code, 6 runs (116 atoms): 139 to 370 s each on 16 vCPUs (Intel Xeon).", "levels of the glass in our DFT code, once with HSE06 and twice with dielectric-dependent PBE0, 6 runs (116 atoms): 276 to 743 s each on 16 vCPUs (Intel Xeon).", "melt and quench of the insulator on the channel with PET-MAD, 10 runs (274 atoms): 931 to 1,778 s each on 16 vCPUs (AMD EPYC, Intel Xeon).", "r²SCAN relaxation of the stack in our DFT code, 10 runs (274 atoms): 431 to 976 s each on 16 vCPUs (AMD EPYC, Intel Xeon)."]}